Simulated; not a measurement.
{"formula": "RbMgUCl6", "space_group": "P-31c", "property": "magnetic ground state among collinear orders", "method": {"name": "r²SCAN+U (U = 1 eV on uranium)", "program": "dft", "known_error": "On oxides and halides of Ce and uranium we have tested it on only two measured magnets, which are too few to give its error."}, "notes": ["The moments are spins alone, and a site's is that within a sphere whose radius is about 0.4 of its atom's shortest bond.", "The values with spin–orbit coupling rest on a further run, with no atom moved and the spins started along c. All the others leave it out. A small change in an actinide's spin doesn't show that the coupling matters little.", "The moments on uranium are the spins alone, without the orbital moment, which opposes the spin and is usually as large or larger. The real moments on uranium, and their order, may be quite different, or they may vanish.", "In our tests on UO₂, CeO₂ and CeF₃, the gap in r²SCAN+U was about 1 to 3 eV too narrow (against the measured gaps in Chen and Kaltsoyannis, J. Phys. Chem. C 126, 11426, 2022; Lukens et al., Chemical Science, 2023; and Itoh et al., Journal of Luminescence, 2009).", "With spin–orbit coupling a gap in r²SCAN+U is usually too narrow, so it needn't be nearer the real one than the gap without."], "caution": "Some of these results are doubtful; see the notes after them.", "values": {"magnetic_order": "ferromagnetic", "kind_of_order_is_decided_in_this_method": false, "net_moment_μB_per_formula_unit": 3.0, "magnetisation_T": 0.12, "site_moments_μB": {"U": 2.72}, "with_spin_orbit": {"sizes_of_spin_moments_μB": {"U": 2.61}, "net_spin_moment_μB_per_formula_unit": 2.9}, "without_it_on_the_same_k_points": {"sizes_of_spin_moments_μB": {"U": 2.72}, "net_spin_moment_μB_per_formula_unit": 3.0}, "list_of_orders": [{"order": "parallel spins", "energy_meV_per_magnetic_atom": 0}, {"order": "spins opposed in none of the U–U pairs at 6.94 Å and half at 8.16 Å", "energy_meV_per_magnetic_atom": 0.0}, {"order": "spins opposed in none of the U–U pairs at 6.94 Å and all at 8.16 Å", "energy_meV_per_magnetic_atom": 0.0}, {"order": "spins opposed in 2/3 of the U–U pairs at 6.94 Å and 1/3 at 8.16 Å", "energy_meV_per_magnetic_atom": 0.1}]}, "structure": {"cell": {"a": 6.939, "c": 14.219}, "sites": [["Rb", "2b", 0, 0, 0], ["Mg", "2c", "1/3", "2/3", 0.25], ["U", "2d", "2/3", "1/3", 0.25], ["Cl", "12i", 0.0275, 0.3843, 0.1458]], "relaxed_in": "r²SCAN+U (U = 1 eV on uranium)", "starting_structure": "a calculated one from the Alexandria database"}, "ground_state": {"method": "r²SCAN+U", "program": "dft", "energy_above_hull_meV_per_atom": 41}, "notes_on_the_results": {"notes": ["By their coarse meshes of k-points, the list's energies can be several meV off.", "The lowest orders that were compared lie within 1 meV per magnetic atom of each other, so in this method the crystal would order only below about 10 K, if at all, unless other pairs of spins couple more strongly.", "The magnetic order is undecided, since the lowest states are too close to rank with confidence. One of them has opposed spins and no net moment, and the values are for another.", "This is the lowest state found from seven collinear starts. The list's distances and energies, per U, are from rougher runs with fewer k-points, on the structure relaxed from parallel spins. With the full k-points, and relaxed only where that promised a gain, the best other state (spins opposed in none of the pairs at 6.94 Å and all at 8.16 Å) lies within 0.1 meV per U of it. The list leaves out further states, from +0.1 up.", "The electrons with a U may settle in several states, and this is the lowest that a search found in this cell. A run that starts from free atoms' orbitals, with high parallel spins, ends instead in a metal. That lies 84 meV per atom above the lowest state that a search of the orbitals finds, with both on a starting guess that a learned potential had relaxed and DFT hadn't."]}}